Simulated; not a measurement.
{"title": "The residual resistivity of OsAl (CsCl type) with Al on sites of Os, 6.1 for each 100 of all its sites, which is 12% of its Os sites", "composition, at.%": {"Al": 56.1, "Os": 43.9}, "the perfect crystal": "OsAl (CsCl type), Pm-3m (221)", "series": ["The residual resistivity of OsAl (CsCl type) with Al on sites of Os", "The residual resistivity of OsAl (CsCl type) with defects, about 6 for each 100 of all the crystal's sites", "The residual resistivity of aluminides with Al on sites of the other element, about 6 for each 100 of all the crystal's sites"], "method": "The Kubo–Greenwood formula, summed by our own script on the levels and velocities of plane-wave PAW DFT in VASP 6.6.1, in r²SCAN, PBEsol and LDA, all on structures that PBEsol relaxed at 400 eV on 2×2×2 k-points. Each method has one self-consistent run on each cell, on 8 other inequivalent k-points, at 400 eV, with a Gaussian smearing of 0.1 eV and the PBE PAW datasets Al and Os. The runs have no spin, and no moments were tried. A periodic cell conducts perfectly by itself, so each one's conductivity, as a mean over directions, was summed with an added scattering rate η of 0.1 to 0.5 eV (a Lorentzian's half width), and fitted to 1/(ρ + aη) + cη. The result is the cells' mean ρ, and the extrapolation is our own. The atoms are at rest, so it leaves out phonons, as well as grain boundaries, surfaces, spin–orbit coupling and localisation beyond the cell.", "structures found by": "Three supercells of different shapes each had 106 Al and 106 Os sites. In each, 13 random Os atoms were replaced by Al. Each cell was shaken and relaxed on the learned potential PET-MAD, and PBEsol then relaxed its atoms and its cell. The disorder is frozen in, and wasn't annealed. We didn't calculate whether the crystal would hold so much, or would hold it in this form, so a real film may instead have other defects, clusters or a second phase.", "our tests": "We compared about 680 of our results with about 3 defects for each 100 sites, in PBEsol, with the dilute limit by another method and program, which they needn't match exactly. In hosts with ample carriers, about 530 defects with no spin gave a median of 0.99 times that limit, with four fifths between 0.78 and 1.22 times, and all between 0.3 and 2.5. Another 70 weak scatterers, whose limit is under 5 µΩ·cm, gave 0.8 to 2.3 times, and 34 that were run with spin 0.2 to 1.9. In semimetals and other hosts with few carriers, 46 gave 0.1 to 3.3 times. That leaves out the cases that we call unresolved and ten whose guests lay in another place, and no larger amount was compared. The functionals share these errors, so their spread is no bound on them.", "lab check": "This method narrowly passed its lab check on crystals. r²SCAN (or PBEsol, for three with moments) was off by a factor of 1.32 on average, where our limit for passing is 1.35, against the measured residual resistivities of 21 crystals with 2 to 26% of vacancies or solutes. It gave 0.6 to 1.3 times the measured value, but 3.5 times for one nitride whose perfect crystal is unstable. It put in the right order all ten pairs that differ only in amount, and whose measured values differ by over 20%. None had interstitials or exchanged atoms, and none was of NiAl, TiN, Ru, Mo, Rh or Ir.", "doubts": ["Spin–orbit coupling, which these values lack, raised the resistivity of a lone defect of their sort by 21% in our other runs."], "results": {"r²SCAN": {"the residual resistivity, in µΩ·cm": 63.2, "the same from each cell alone, µΩ·cm": [65.0, 62.7, 61.8], "the same from η of 0.2 to 0.6 eV, µΩ·cm": 65.3, "the same for the perfect crystal, which should give zero, µΩ·cm": 0.2, "states at the Fermi level, per eV and atom": 0.52, "the perfect crystal's states there": 0.61}, "PBEsol": {"the residual resistivity, in µΩ·cm": 61.3, "the same from each cell alone, µΩ·cm": [63.6, 58.5, 61.6], "the same from η of 0.2 to 0.6 eV, µΩ·cm": 63.4, "the same for the perfect crystal, which should give zero, µΩ·cm": 0.2, "states at the Fermi level, per eV and atom": 0.56, "the perfect crystal's states there": 0.64}, "LDA": {"the residual resistivity, in µΩ·cm": 60.7, "the same from each cell alone, µΩ·cm": [63.3, 58.2, 60.5], "the same from η of 0.2 to 0.6 eV, µΩ·cm": 62.9, "the same for the perfect crystal, which should give zero, µΩ·cm": 0.2, "states at the Fermi level, per eV and atom": 0.55, "the perfect crystal's states there": 0.63}}, "the methods' range, as % of their mean": 4, "the resistivity over the number of defects for each 100 of all the sites, µΩ·cm": {"r²SCAN": 10, "PBEsol": 10, "LDA": 9.9}, "the relaxed cells, in PBEsol": {"density, g/cm³": 12.0, "the perfect crystal's density, g/cm³": 13.4, "swelling over the perfect crystal with as many sites, % by volume (unsure by 0.5 points or more)": 1.5, "the largest principal strain of any cell against the perfect crystal, at equal volumes, % (unsure by up to 2 points)": 0.6, "rms move of the atoms from their sites, Å": 0.11, "shortest and typical distance from an atom of the first element to the nearest of the second, Å": {"Os–Os": [2.86, 2.98], "Os–Al": [2.45, 2.54], "Al–Al": [2.56, 2.7]}}, "the first cell": {"vectors, Å": [[0.012, -12.076, 6.041], [2.998, -6.041, -12.084], [14.959, 3.005, 3.021]], "atoms, Å": [["Al", 14.92, -2.96, 5.95], ["Al", 14.99, -9.08, 8.93], ["Al", 3.05, -15.1, -6.04], ["Al", 3.05, -15.06, -2.98], ["Al", 2.95, -12.03, -5.93], ["Al", 3.01, -12.11, -3.04], ["Al", 3.06, -12.16, -0.07], ["Al", 3.13, -12.12, 3.05], ["Al", 2.92, -9.13, -9.0], ["Al", 2.99, -9.08, -6.02], ["Al", 2.99, -9.04, -3.02], ["Al", 2.9, -9.12, -0.13], ["Al", 4.51, -7.7, 1.35], ["Al", 3.07, -9.07, 3.13], ["Al", 2.92, -6.03, -8.93], ["Al", 2.97, -6.03, -6.02], ["Al", 3.01, -6.03, -3.01], ["Al", 2.88, -6.0, -0.09], ["Al", 4.52, -4.33, 1.41], ["Al", 3.04, -5.97, 3.06], ["Al", 3.02, -3.0, -6.02], ["Al", 3.04, -3.01, -3.06], ["Al", 2.94, -2.96, -0.18], ["Al", 3.02, 0.01, -0.06], ["Al", 5.94, -15.28, -6.03], ["Al", 7.47, -13.66, -4.56], ["Al", 5.96, -15.21, -2.95], ["Al", 6.01, -11.93, -6.0], ["Al", 5.96, -12.01, -2.98], ["Al", 5.93, -11.99, -0.12], ["Al", 5.96, -11.98, 3.12], ["Al", 6.0, -9.07, -8.89], ["Al", 5.99, -9.06, -6.02], ["Al", 5.97, -9.03, -3.01], ["Al", 6.07, -9.16, -0.11], ["Al", 6.0, -9.17, 3.05], ["Al", 7.54, -7.55, 4.56], ["Al", 6.03, -9.22, 6.07], ["Al", 6.04, -6.02, -8.97], ["Al", 5.89, -6.13, -6.12], ["Al", 7.45, -4.76, -4.57], ["Al", 5.89, -6.13, -2.94], ["Al", 6.09, -6.02, -0.13], ["Al", 5.96, -6.01, 3.1], ["Al", 5.9, -3.04, -6.15], ["Al", 7.43, -13.44, 1.53], ["Al", 5.91, -3.04, -2.95], ["Al", 6.11, -2.92, -0.13], ["Al", 6.03, -2.96, 3.11], ["Al", 6.0, -0.02, 0.0], ["Al", 9.02, -15.19, -2.94], ["Al", 9.01, -11.92, -5.99], ["Al", 8.99, -12.07, -3.01], ["Al", 10.57, -10.47, -1.52], ["Al", 9.01, -12.07, -0.05], ["Al", 9.05, -11.94, 2.96], ["Al", 10.51, -10.38, 4.66], ["Al", 9.01, -9.05, -6.03], ["Al", 8.94, -8.98, -3.08], ["Al", 8.88, -9.0, 0.06], ["Al", 8.96, -9.06, 2.82], ["Al", 8.93, -9.03, 6.26], ["Al", 8.96, -6.07, -9.04], ["Al", 9.08, -6.14, -6.12], ["Al", 9.08, -6.12, -2.94], ["Al", 8.96, -6.04, -0.01], ["Al", 9.01, -6.0, 2.93], ["Al", 9.08, -3.04, -6.13], ["Al", 9.02, -3.15, -3.05], ["Al", 10.5, -1.69, -1.47], ["Al", 8.88, -3.12, 0.06], ["Al", 9.0, -3.04, 2.98], ["Al", 8.89, -0.03, 0.1], ["Al", 12.0, -15.11, -3.03], ["Al", 12.02, -12.03, -5.96], ["Al", 12.03, -12.16, -3.08], ["Al", 12.03, -12.2, 0.03], ["Al", 12.01, -12.1, 2.91], ["Al", 11.99, -9.06, -6.03], ["Al", 12.06, -8.97, -3.1], ["Al", 12.08, -8.96, 0.07], ["Al", 12.0, -8.96, 2.93], ["Al", 12.07, -8.95, 6.13], ["Al", 12.02, -6.07, -9.1], ["Al", 12.0, -6.06, -6.04], ["Al", 11.96, -6.07, -3.01], ["Al", 11.99, -6.07, 0.01], ["Al", 11.94, -6.06, 3.04], ["Al", 11.98, -6.04, 6.02], ["Al", 11.99, -3.03, -6.04], ["Al", 12.01, -3.11, -3.12], ["Al", 12.07, -3.11, 0.08], ["Al", 11.97, -3.04, 3.03], ["Al", 12.07, -0.04, 0.1], ["Al", 11.94, -0.02, 3.01], ["Al", 14.92, -15.17, -3.08], ["Al", 16.42, -13.59, -1.53], ["Al", 14.91, -12.01, -3.08], ["Al", 14.9, -12.02, 0.04], ["Al", 14.93, -12.05, 3.07], ["Al", 15.0, -9.09, -6.06], ["Al", 14.97, -9.1, -2.98], ["Al", 14.95, -9.13, -0.03], ["Al", 14.9, -9.18, 2.98], ["Al", 1.5, -10.65, 1.56], ["Al", 14.84, -9.14, 6.06], ["Al", 15.01, -6.04, -6.07], ["Al", 14.99, -6.05, -3.0], ["Al", 14.96, -6.01, -0.02], ["Al", 14.99, -6.0, 3.02], ["Al", 14.88, -6.03, 6.04], ["Al", 4.47, -13.5, -7.53], ["Al", 14.93, -3.1, -5.99], ["Al", 14.96, -3.04, -2.99], ["Al", 14.94, -3.03, -0.03], ["Al", 15.0, -3.01, 3.04], ["Al", 14.91, -0.01, -0.05], ["Al", 14.96, -0.04, 2.95], ["Al", 4.49, -7.56, -10.49], ["Os", 4.46, -10.63, -7.56], ["Os", 4.41, -16.74, -4.52], ["Os", 4.63, -13.62, -4.6], ["Os", 4.53, -13.59, -1.56], ["Os", 4.49, -10.55, -4.51], ["Os", 4.43, -10.55, -1.53], ["Os", 4.41, -10.49, 1.48], ["Os", 4.51, -10.53, 4.57], ["Os", 4.44, -7.58, -7.59], ["Os", 4.48, -7.55, -4.53], ["Os", 4.46, -7.56, -1.39], ["Os", 4.52, -7.55, 4.71], ["Os", 4.44, -4.57, -7.56], ["Os", 4.57, -4.54, -4.53], ["Os", 4.5, -4.54, -1.43], ["Os", 7.51, -10.59, -7.54], ["Os", 4.65, -13.57, 1.49], ["Os", 4.53, -1.5, -1.51], ["Os", 4.39, -1.63, 1.51], ["Os", 7.46, -16.63, -4.48], ["Os", 7.5, -13.6, -1.52], ["Os", 7.49, -10.55, -4.48], ["Os", 7.57, -10.58, -1.55], ["Os", 7.45, -10.65, 1.48], ["Os", 7.67, -10.51, 4.52], ["Os", 7.49, -7.57, -7.52], ["Os", 7.47, -7.44, -4.54], ["Os", 7.5, -7.56, -1.52], ["Os", 7.29, -7.52, 1.58], ["Os", 10.34, -13.57, -4.55], ["Os", 7.5, -4.55, -7.43], ["Os", 7.5, -4.53, -1.63], ["Os", 7.35, -4.55, 1.53], ["Os", 7.53, -4.56, 4.52], ["Os", 7.65, -1.49, -1.65], ["Os", 7.46, -1.54, 1.52], ["Os", 10.56, -7.57, -7.57], ["Os", 10.45, -4.57, -10.53], ["Os", 10.51, -13.56, -1.53], ["Os", 10.5, -10.55, -4.45], ["Os", 10.51, -10.57, 1.39], ["Os", 10.5, -7.55, -4.54], ["Os", 10.5, -7.66, -1.48], ["Os", 10.45, -7.55, 1.49], ["Os", 10.34, -7.65, 4.53], ["Os", 13.5, -13.59, -4.54], ["Os", 10.54, -4.58, -7.56], ["Os", 10.44, -4.56, -4.55], ["Os", 10.51, -4.48, -1.48], ["Os", 10.5, -4.53, 1.48], ["Os", 10.46, -4.54, 4.53], ["Os", 10.37, -1.52, -4.49], ["Os", 10.48, -1.55, 1.42], ["Os", 13.49, -7.57, -7.54], ["Os", 10.49, 1.47, 1.43], ["Os", 13.57, -13.61, -1.51], ["Os", 13.48, -10.54, -4.54], ["Os", 13.37, -10.59, -1.52], ["Os", 13.42, -10.58, 1.49], ["Os", 13.29, -10.56, 4.51], ["Os", 13.54, -7.54, -4.55], ["Os", 13.5, -7.55, -1.52], ["Os", 13.56, -7.51, 1.53], ["Os", 13.54, -7.56, 4.5], ["Os", 13.48, -7.5, 7.62], ["Os", 13.48, -4.55, -7.54], ["Os", 13.49, -4.59, -4.53], ["Os", 13.45, -4.55, -1.54], ["Os", 13.49, -4.56, 1.54], ["Os", 13.5, -4.55, 4.52], ["Os", 16.54, -10.55, -4.51], ["Os", 13.5, -1.55, -4.52], ["Os", 13.35, -1.54, -1.53], ["Os", 13.48, -1.56, 1.53], ["Os", 13.47, -1.5, 4.49], ["Os", 13.46, 1.48, 1.55], ["Os", 16.55, -4.5, -7.56], ["Os", 16.49, -10.67, -1.51], ["Os", 16.46, -10.6, 1.51], ["Os", 1.52, -13.5, 1.52], ["Os", 16.44, -7.6, -4.5], ["Os", 16.44, -7.55, -1.48], ["Os", 1.45, -10.62, -1.53], ["Os", 1.47, -10.57, 4.43], ["Os", 16.45, -4.55, -4.5], ["Os", 16.47, -4.52, -1.5], ["Os", 1.47, -7.54, -1.52], ["Os", 1.64, -7.56, 1.61], ["Os", 16.41, -1.48, -4.52], ["Os", 1.49, -4.52, -4.53], ["Os", 1.47, -4.5, -1.57], ["Os", 1.59, -4.42, 1.51], ["Os", 1.49, -1.48, -1.59]]}, "run_times": ["relaxations with the learned potential PET-MAD, and not DFT, 4 runs (212 atoms): 28 to 39 s each on 4 vCPUs (AMD EPYC).", "PBEsol relaxation, in VASP, 4 runs (212 atoms): 1,136 to 2,492 s each on 32 vCPUs (AMD EPYC).", "r²SCAN single point with optical matrix elements, in VASP, 6 runs (212 atoms): 2,022 to 3,567 s each on 32 vCPUs (AMD EPYC, Intel Xeon).", "PBEsol single point with optical matrix elements, in VASP, 6 runs (212 atoms): 1,222 to 2,902 s each on 32 vCPUs (AMD EPYC, Intel Xeon).", "LDA single point with optical matrix elements, in VASP, 6 runs (212 atoms): 1,393 to 2,414 s each on 32 vCPUs (AMD EPYC, Intel Xeon)."]}